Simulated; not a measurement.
{"property": "migration barrier, by several methods", "host": "GeO2", "host_structure": "α-quartz", "defect": "interstitial Zn", "charge": 2, "unpaired_electrons": 0, "definition": "The highest point of the lowest path that was found on which the guest can travel without end in at least one direction, counted from the defect's lowest form (a form is a relaxed local minimum), at a fixed charge and spin. As for diffusion in equilibrium, the path needn't pass through that form, though a guest that starts there has to get out of it first. The guest may take a host atom's site while that atom stays beside it (within 3.3 Å for the lowest form, unless the path has a lower one, and about 4.7 Å on the way, or 0.3 Å more in the larger cell). It leaves out the energy to form the defect, and any trapping at others. That path is r²SCAN's, for travel along [0 0 1]. A rough first look in r²SCAN tried the charges +2 and 0. This one was taken as the lowest of those over part of the gap. It needn't be the stable one at a given Fermi level.", "in_every_method": "The structures are r²SCAN's, in fixed supercells on the host's r²SCAN lattice, and the other methods' values are at those. A method shares the doubts of those that it builds on. There is no zero-point, thermal or spin–orbit term, and the two functionals have no added dispersion term. The values are for supercells with no spin polarisation, and a state with opposite moments on two parts of the defect can be lower. A charged cell has a uniform background, and no correction, which would nearly cancel in a barrier.", "check_against_measurements": "The only measured barriers of interstitials in oxides were of H, Li and He in TiO₂, SnO₂ and In₂O₃. The methods agreed far better with each other than with those. The search can miss a lower form or path, which no later method would mend, and a measured barrier can include trapping or be along a harder direction.", "methods": [{"method": "r²SCAN", "program": "dft", "how": "Plane-wave PAW DFT, on the host's r²SCAN lattice, with the supercell fixed and all atoms free. Forms were relaxed from many starts and joined by climbing-image elastic bands, in r²SCAN at 420 eV, in 72 sites with one mean-value k-point. The search then went on from its low forms and hops in 243 sites with the Γ point. In all it took 86 relaxations and 36 bands in r²SCAN. r²SCAN's barrier is from single points on the deciding structures, at 520 eV with one mean-value k-point. Those runs were made earlier, and aren't among the times below.", "known_error": "It missed 5 measured barriers in oxides by 0.42 eV on average (at worst 1.16 too low).", "barrier_eV": 0.2}, {"method": "HSE06", "program": "dft", "how": "r²SCAN's value, plus the change from r²SCAN to HSE06 in self-consistent single points, in 72 sites at 520 eV with one mean-value k-point.", "known_error": "It missed 5 measured barriers in oxides by 0.44 eV on average (at worst 1.17 too low).", "barrier_eV": 0.21}, {"method": "RPA+ on r²SCAN's orbitals", "program": "dft", "how": "r²SCAN's value, plus the change from r²SCAN to exact exchange with random-phase correlation and a local short-range correction, evaluated once on r²SCAN's orbitals. That is for the whole cell of 72 sites at 500 eV, without the cores' correlation, at the one k-point (½, ½, 0).", "known_error": "It missed 5 measured barriers in oxides by 0.47 eV on average (at worst 1.16 too low). Another k-point moved its change by up to 0.24 eV in a test with a small gap, and by 0.03 or less in four others.", "barrier_eV": 0.21, "each_run_with_its_scf": ["13.1 minutes on 32 vCPUs, with 20 GiB", "16.9 minutes on 32 vCPUs, with 20 GiB"]}, {"method": "RPA+ on HSE06's orbitals", "program": "dft", "how": "HSE06's value, plus the change from HSE06 to exact exchange with random-phase correlation and a local short-range correction, evaluated once on HSE06's orbitals. That is for the whole cell of 72 sites at 500 eV, without the cores' correlation, at the one k-point (½, ½, 0).", "known_error": "It missed 5 measured barriers in oxides by 0.47 eV on average (at worst 1.16 too low). Other k-points moved its change by up to 0.05 eV in five hops in Si and Ge.", "barrier_eV": 0.22, "each_run_with_its_scf": ["17.6 minutes on 32 vCPUs, with 24 GiB", "15.3 minutes on 32 vCPUs, with 24 GiB"]}, {"method": "CCSD(T) embedded in RPA+", "program": "dft", "how": "The value in RPA+ on HSE06's orbitals, plus the change when coupled cluster with singles, doubles and perturbative triples replaces it for 50 electrons on and around 1 Zn and 5 O, in the same cell and at the same k-point. It keeps about 8 to 11 virtual natural orbitals for each occupied one, with an MP2 correction for more. The rest of the crystal stays in RPA+.", "known_error": "It missed 5 measured barriers in oxides by 0.46 eV on average (at worst 1.13 too low). A larger region or more virtual orbitals moved it by up to 0.03 eV in five simple closed-shell hops.", "barrier_eV": 0.22, "each_run_with_its_scf_and_rpa": ["40.4 minutes on 32 vCPUs, with 28 GiB", "41.3 minutes on 32 vCPUs, with 28 GiB"]}], "warnings_in_those_runs": {"correlation_precision": "With these settings, the correlated method runs partly below double precision."}, "structures": {"about": "r²SCAN's places in the smaller cell, in Å, of the atoms near the change, at the minimum and then at the saddle, where like atoms are paired by nearness. The saddle needn't lie beside the minimum, so the arrows needn't show a single hop, and an atom's periodic image may be nearer to the guest than the place that is shown. A star marks CCSD(T)'s region.", "unit_cell_ang": [[4.986, 0.0, 0.0], [-2.493, 4.318, 0.0], [0.0, 0.0, 5.677]], "supercell_ang": [[9.973, 0.0, 0.0], [-4.986, 8.637, 0.0], [0.0, 0.0, 11.354]], "atoms": ["Zn* 0.00 0.00 0.00 → 0.23 0.13 0.94", "O* -1.51 0.48 1.21 → -1.60 0.58 1.30", "O* 1.48 -1.17 0.55 → 1.54 -1.24 0.59", "O* 1.48 1.18 -0.55 → 1.47 1.13 -0.45", "O* -1.51 -0.48 -1.21 → -1.39 -0.39 -1.20", "O* 0.65 1.70 2.37 → 0.48 1.71 2.34", "Ge 2.74 0.00 0.00 → 2.75 -0.07 -0.10", "Ge -1.01 2.06 1.97 → -1.20 2.21 1.99", "O 0.65 -1.62 3.23 → 0.60 -1.54 3.09", "Ge -2.78 0.00 0.00 → -2.67 0.01 -0.06", "O 0.65 -1.69 -2.37 → 0.77 -1.70 -2.37", "Ge -1.01 -2.05 -1.97 → -0.89 -1.94 -1.90", "Ge 1.54 -2.36 1.93 → 1.58 -2.45 1.95", "O -1.14 -3.03 -0.53 → -1.08 -2.97 -0.50", "O -1.15 3.04 0.53 → -1.28 3.18 0.57"]}, "run_times": ["r²SCAN single point, in the DFT code, 2 runs (73 atoms): 8 s each on 16 vCPUs (AMD EPYC).", "HSE06 single point, in the DFT code, 2 runs (73 atoms): 30 to 31 s each on 16 vCPUs (AMD EPYC).", "RPA+ single point on r²SCAN's orbitals, in the DFT code, 2 runs (73 atoms): 789 to 1,015 s each on 32 vCPUs (AMD EPYC).", "RPA+ single point on HSE06's orbitals, in the DFT code, 2 runs (73 atoms): 918 to 1,059 s each on 32 vCPUs (AMD EPYC).", "CCSD(T) within RPA+ single point on HSE06's orbitals, in the DFT code, 2 runs (73 atoms): 2,423 to 2,482 s each on 32 vCPUs (AMD EPYC)."]}